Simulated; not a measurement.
{"step": "SiH3N(C(CH3)(NCH3))(CH3)* → Me-amd* + SiH3*", "abbreviations": {"Me-amd": "N,N'-dimethylacetamidinate, C4H9N2"}, "face": "MnP-type RhSi(011)", "about": "Part of a network of reactions for the thermal atomic layer deposition of RhSi on itself. The slab was cut from the crystal at rev-vdW-DF2's lattice (a = 5.570, b = 3.107, c = 6.393 Å), and is 7.0 Å thick, with its lowest 50% of atoms held and Si outermost. In rev-vdW-DF2 it had the lowest surface energy of 38 endings of 9 low-index faces that aren't polar, each in its smallest cell, at chemical potentials midway between those of the film's equilibria with its two neighbouring solids. In rev-vdW-DF2's tests of this slab with Cl, CO and an adatom, a finer k-mesh than the energies' moved an energy of adsorption by up to 0.02 eV (1.2%), and more held layers by 0.05 eV (3.8%), where the percentages are of those energies' mean size. The film is taken to be this form of the crystal, though it may grow in another, or be amorphous.", "method": "Plane-wave PAW DFT in our DFT code. rev-vdW-DF2 made the structures and vibrations, from starts that learned potentials proposed, and r²SCAN+rVV10, optB88-vdW and RPBE are single points on those structures. optB88-vdW is close kin to rev-vdW-DF2, so their agreement shows little, and RPBE has no dispersion, so it binds large fragments too weakly. A star marks what is adsorbed. Each fragment is alone in its cell on a clean face, where a film that grows is crowded and rough. Energies are electronic, with no zero-point energy unless they say so. The slab is Rh48Si48, with its lowest 48 atoms held, in a cell of 1.58 nm² by 25 Å, with a dipole correction. Its k-mesh is 2×2 shifted for structures and 2×2 shifted for energies, which are extrapolated from a Gaussian smearing of 0.2 eV. Each energy had a search for lower electronic states. rev-vdW-DF2's also tested for a magnet, and the other methods have spin only where it found one. Wavenumbers are with the slab held still, so by the reduced mass the stretch of a bond to one of its atoms is too low, by up to about half where that atom is much the lighter. Reactants and products are each at their lowest found, and apart, from runs that aren't among those timed here. For a metal complex that any cycle doses, a whole silane, H2, O2, O3 and N2O, that is only among the forms in which it lands from the gas. Free molecules and solids were relaxed in rev-vdW-DF2 too, in cells and meshes of their own, and each method has one cutoff for them and the slab. Atoms count as bonded within 1.22 times the sum of their covalent radii plus 0.1 Å, and hollows of different stacking aren't told apart.", "search": "The learned potential PET-MAD began 54 scans and 120 guesses with the bonds half made, and refined the lowest, which it also tried at 72 other places. Another learned potential climbed from 32 copies of the lowest tops. DFT tried 1 of the lowest paths, and a lower one may exist. Moves between sites and conformers are taken to be faster than the step. One calculator jumped between all these structures, which is the likely cause of any warning on its trajectory's energy. This is a second and harder search, whose top is given in place of the first one's.", "known_errors": ["Against 15 barriers of small molecules on Ru, Rh, Ir and NiAl, derived from measurements (three are those of functionals that match molecular beams, one of them RPBE), the mean absolute error was 0.41 eV (46% of the mean size) in rev-vdW-DF2, 0.50 (55%) in r²SCAN+rVV10, 0.35 (39%) in optB88-vdW and 0.16 (18%) in RPBE. On average rev-vdW-DF2 put the 7 from the gas 0.56 eV (77%) too low, the 5 splittings on the surface 0.29 eV (31%) too low and the 3 recombinations 0.28 eV (22%) too high. In rev-vdW-DF2, 29 differences between them of over 0.2 eV (0.87 on average) were 58% off, and 86% had the right sign. So rev-vdW-DF2 missed our pass mark (0.2 eV and 25%, with differences under 50% off and 85% right in sign). RPBE met it. Trends between faces are barely tested. No measured case had a halogen, a precursor or a large ligand, or was on Mo or a silicide.", "A random 162 steps were searched again on PET-MAD alone, about three times as hard and from another seed. In rev-vdW-DF2 its top was over 0.1 eV lower (about 14% of a typical barrier) in 24, and that much higher in 11. Only 10 of the lower ones were converged saddles that lead to the products, and those were at most 0.5 eV lower.", "As a test of the program alone, VASP made r²SCAN+rVV10 single points on the same structures for 1099 steps of smaller fragments without spin. Its barriers differed from our DFT code's by a mean 0.004 eV (0.6% of their mean size), and by at most 0.03."], "outcome": "The top is a saddle that was converged on DFT's forces, with a negative curvature along its mode. DFT relaxations from its two sides gave the structures before and after it. Those could stop at 0.05 eV/Å, so either may be a shelf and no true minimum.", "top_above_the_free_molecule_eV": {"rev-vdW-DF2": -1.28, "r²SCAN+rVV10": -1.47, "optB88-vdW": -1.25, "RPBE": 0.62, "range": "2.09 eV, 181% of their mean size (0.22 eV without RPBE)", "signs": "differ, but only by RPBE's"}, "reaction_energy_eV": {"rev-vdW-DF2": -1.13, "r²SCAN+rVV10": -1.23, "optB88-vdW": -1.02, "RPBE": -1.32, "range": "0.30 eV, 26% of their mean size (0.21 eV without RPBE)", "signs": "agree"}, "in_rev-vdW-DF2": {"apart": {"SiH3N(C(CH3)(NCH3))(CH3)*": "N to 1 Si; H to 1 Rh", "Me-amd*": "N to 1 Si (×2)", "SiH3*": "Si to 2 Rh; H to 1 Rh"}, "along_the_path": {"before": {"eV_against_the_top_on_the_structures_mesh": -0.78, "parting_N11–Si16_Å": 1.86, "bonded": "N to 1 Si (×2); C to 1 Rh; Si to 1 Rh and 1 Si; H to 1 Rh"}, "top": {"eV_against_the_top_on_the_structures_mesh": 0.0, "parting_N11–Si16_Å": 2.3, "bonded": "N to 1 Si (×2); C to 1 Rh; Si to 1 Rh"}, "after": {"eV_against_the_top_on_the_structures_mesh": -0.81, "parting_N11–Si16_Å": 3.9, "bonded": "N to 1 Si (×2); C to 1 Rh; Si to 2 Rh and 1 Si; H to 1 Si"}}, "at_the_top": {"bonds_to_the_slab_Å": {"N5–Si(s)": [1.74], "C6–Rh(s)": [2.23], "N11–Si(s)": [1.79], "Si16–Rh(s)": [2.47]}, "own_bonds_Å": {"C1–N5": 1.45, "N5–C6": 1.45, "C6–C7": 1.52, "C6–N11": 1.55, "N11–C12": 1.47, "N11–Si16": 2.3, "Si16–H17": 1.54, "Si16–H18": 1.5, "Si16–H19": 1.5}, "bader_charge_e": -1.22, "bader_charges_e": {"C1": 0.35, "N5": -1.4, "C6": 0.45, "C7": 0.02, "N11": -1.37, "C12": 0.31, "Si16": 2.22}, "work_function_eV": {"clean": 4.84, "with_it": 4.43}, "d_band_centre_of_the_bonded_atoms_when_clean_eV": -2.06, "largest_move_of_a_slab_atom_Å": 0.2, "structure_Å": "C1 0.00 0.00 2.99; H2 0.87 -0.66 3.15; H3 -0.10 0.68 3.85; H4 -0.90 -0.64 2.94; N5 0.09 0.74 1.74; C6 1.10 1.74 1.49; C7 2.40 1.46 2.20; H8 3.18 2.17 1.91; H9 2.28 1.51 3.30; H10 2.75 0.45 1.95; N11 0.61 3.18 1.76; C12 1.10 3.87 2.96; H13 0.65 4.88 2.98; H14 0.79 3.34 3.87; H15 2.20 4.00 2.96; Si16 -1.69 3.20 1.79; H17 -3.22 3.02 1.68; H18 -1.55 4.67 2.10; H19 -1.46 2.42 3.05; Si(s) -0.65 0.48 0.19; Rh(s) 1.29 1.70 -0.73; Si(s) 0.70 3.86 0.11; Rh(s) -1.40 2.65 -0.60"}}, "notes": ["SiH3N(C(CH3)(NCH3))(CH3)* is taken as it lands from the gas, with no full bond from its Si to the slab. A form with one may be much lower, and may be the one in which it lands on another face."], "doubts": ["Some of these results are doubtful; see the notes after them."], "notes_on_the_results": {"doubts": ["On PET-MAD the molecule broke as it landed in 73 of 112 tries, so it probably also has a faster way to split than this one."]}, "run_times": ["a search for a fragment's poses with the learned potential PET-MAD (115 atoms): 6,097 s on 16 vCPUs (Intel Xeon Platinum 8488C).", "a search for a step's saddles with the learned potential PET-MAD (115 atoms): 6,490 s on 16 vCPUs (AMD EPYC 9755).", "rev-vdW-DF2 search for a saddle and its ends in our DFT code, with the learned potential PET-MAD choosing the steps (115 atoms): 1,034 s on 16 vCPUs (Intel Xeon 6975P-C).", "rev-vdW-DF2 relaxation of a slab in our DFT code (96 atoms): 34 s on 16 vCPUs (AMD EPYC).", "rev-vdW-DF2 single point on a slab in our DFT code, with a search for lower electronic states, 3 runs (96 to 115 atoms): 30 to 758 s each on 16 vCPUs (AMD EPYC, Intel Xeon Platinum 8375C).", "r²SCAN+rVV10 single point on a slab in our DFT code, with a search for lower electronic states, 2 runs (96 to 115 atoms): 138 to 262 s each on 16 vCPUs (AMD EPYC, Intel Xeon 6975P-C).", "optB88-vdW single point on a slab in our DFT code, with a search for lower electronic states, 2 runs (96 to 115 atoms): 26 to 55 s each on 16 vCPUs (AMD EPYC, Intel Xeon 6975P-C).", "RPBE single point on a slab in our DFT code, with a search for lower electronic states, 2 runs (96 to 115 atoms): 19 to 49 s each on 16 vCPUs (AMD EPYC, Intel Xeon 6975P-C).", "searches for saddles and their ends with a learned potential, and not DFT (115 atoms): 29 s on one shared H100.", "rev-vdW-DF2 force constants of an adsorbate by finite differences in our DFT code, 4 runs (115 atoms): 860 to 1,197 s each on 16 vCPUs (Intel Xeon 6975P-C, Intel Xeon Platinum 8488C)."]}